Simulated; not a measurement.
{"formula": "MgV2O4", "space_group": "Pbcm", "property": "Bader charges", "method": {"name": "r²SCAN+U (U = 1 eV on V), with Bader's analysis of the density", "program": "our DFT code", "known_error": "In our tests on over 100 crystals, our DFT code's and VASP's mean charges of an element differed by 0.01 e in the median, and by about 0.3 e at most, in perchlorates, where our DFT code's match a calculation with all the electrons."}, "notes": ["A Bader charge is not an oxidation state: in a salt it's usually smaller, and in an alloy it also counts how the atoms share the space.", "Our own script averages the atoms' charges, and gives any maximum of the density on a bond between two like atoms of a non-metal or metalloid to those atoms.", "The remaining notes are on the crystal's structure and ground state.", "In our tests on oxides, the gap in r²SCAN with a U missed measured ones by 0.5 eV on average, and was about as often too wide as too narrow.", "r²SCAN+U can choose the wrong magnetic order, or give one to a crystal that really has none."], "values": {"mean_charges_e": {"Mg": 1.77, "V": 1.91, "O": -1.4}, "mean_basin_volumes_Å3": {"Mg": 4.8, "V": 7.7, "O": 11.8}}, "structure": {"cell": {"a": 2.876, "b": 9.657, "c": 9.734}, "sites": [["Mg", "4d", 0.2236, 0.1338, 0.25], ["V", "8e", 0.2625, 0.6194, 0.5726], ["O", "4c", 0.2135, 0.25, 0], ["O", "4d", 0.2827, 0.7865, 0.25], ["O", "8e", 0.2614, 0.5238, 0.1147]], "relaxed_in": "r²SCAN+U (U = 1 eV on V)", "starting_structure": "a calculated one from the Materials Project"}, "ground_state": {"method": "r²SCAN+U", "program": "our DFT code", "energy_above_hull_meV_per_atom": 62, "magnetic_order": "antiferromagnetic"}, "notes_on_the_results": {"notes": ["The remaining notes are on the crystal's structure and ground state.", "The crystal lies 62 meV per atom above another structure of this formula, one from the Materials Project in space group I4_1/a."]}, "run_times": {"this_property": ["Our DFT code, r²SCAN+U single point with Bader charges (56 atoms, 72 k-points, spin-polarised): 2.9 min on 16 vCPUs (Intel Xeon)."]}}